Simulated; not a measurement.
{"formula": "Ag2Cr3TaS8", "space_group": "P2/m", "property": "altermagnetism and spin splitting", "method": {"name": "r²SCAN", "program": "dft", "known_error": "Its classing of a given order agreed with a second analysis for all 137 antiferromagnets in our tests, so it is as sure as the calculated order and structure."}, "notes": ["The values leave out spin–orbit coupling.", "The remaining notes are on the crystal's structure and ground state.", "r²SCAN can choose the wrong magnetic order, or give one to a crystal that really has none."], "caution": "The crystal's structure or ground state is in some doubt; see the notes after the results.", "values": {"is_altermagnet": false, "largest_spin_moment_within_a_sphere_μB": 2.72}, "structure": {"cell": {"a": 6.023, "b": 6.927, "c": 6.454, "beta": 90.78}, "sites": [["Ag", "2i", 0, 0.2242, 0], ["Cr", "1g", 0.5, 0, 0.5], ["Cr", "2k", 0, 0.2535, 0.5], ["Ta", "1h", 0.5, 0.5, 0.5], ["S", "2m", 0.1702, 0, 0.7003], ["S", "2n", 0.1708, 0.5, 0.7207], ["S", "4o", 0.3295, 0.2473, 0.2868]], "relaxed_in": "r²SCAN", "starting_structure": "a calculated one from the Materials Project"}, "ground_state": {"method": "r²SCAN", "program": "dft", "energy_above_hull_meV_per_atom": 17, "magnetic_order": "antiferromagnetic"}, "notes_on_the_results": {"notes": ["In the calculated order, spins are opposed in all of the Cr2–Cr2 pairs at 3.41 Å and in none of the Cr1–Cr2 pairs at 3.49 Å. An element's sites are numbered as they come in the structure. The real crystal's pattern can be another.", "It isn't an altermagnet, since a translation takes one spin's atoms to the other's, which makes the two spins' bands the same at every k-point. None of the orders that were searched is one.", "The remaining notes are on the crystal's structure and ground state.", "The crystal lies 17 meV per atom above another structure of this formula, one from the Materials Project in space group Pmna.", "Without a U, the gap in r²SCAN of a compound with moments on an open d shell can be several times too narrow."]}}